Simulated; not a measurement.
{"what": "The least recoil energy that knocks SiO(CH₃) off a surface, as in sputtering and in the ion step of plasma atomic layer etching", "surface": "α-cristobalite SiO₂(101) with 4.9 OCH₃ per nm²", "kick": "It's given to the group SiO(CH₃), led by its Si, along the outward normal. All its atoms get the same velocity, whereas a real collision usually hits one. Of a recoil of the Si alone, only 48% would be the motion of the group as a whole, so its threshold could be quite different.", "series": "Other records change the material, its ending, the modifier, its coverage, the kicked atoms or the angle.", "method": "Born–Oppenheimer molecular dynamics in plane-wave PAW DFT, with r²SCAN in VASP, a cutoff of 400 eV and no dipole correction. It has Γ alone, Gaussian smearing of 0.08 eV, whose free energy it follows, and the PAW files C, H, O and Si.", "search": "The kicked atoms are given one common velocity, and the rest start still, at 0 K. Velocity Verlet moves them on VASP's forces, with no thermostat and a time step that keeps each move under about 0.1 Å. As bonds stretch, the electrons are solved again from spin-polarised starts, and a lower state is taken. A trial near the threshold then goes back to about where that state became the lower. The energy that it still gains is added to the outward motion of the kicked atoms and their ligands. A trial ends once the leading atom has turned back, or has come clear, with whatever it carries, by 2.5 Å more than the covalent radii's sum and at least 4 Å, or by 0.8 Å less once it's over the whole slab and pulled by under 0.2 eV/Å. One that does neither in 1.6 ps or 700 steps, or that nears the slab's next image, counts as not leaving. One that is clear counts as leaving if it has energy to spare. That is its kinetic energy along the normal, less the binding that remains and the numerical drift of the total energy, of which a hot molecule, or one with atoms that weren't kicked, is charged only its rise's share. The binding comes from the slab and the fragment calculated apart, each neutral and as it stands. Kicks are tried until one that takes it off and one that doesn't lie within 6%. That assumes that a stronger kick never does less, which can fail where the atom runs into others or can take them with it. Where that seemed likely, a weaker kick was tried too.", "limits": "This is one site and one direction, and counts only the first flight. What leaves is taken to be neutral, and the electrons stay in their lowest state that was found. Their total spin is free to change, which a real flight may be too quick for, and would then cost more. There are no vibrations, which would spread the threshold, and no spin–orbit coupling, which would lower it for a heavy open-shell atom. It isn't the ion energy at which sputtering begins, since an ion passes on only part of its energy, and that has to be turned outwards.", "check_against_measurements": "Three thresholds in r²SCAN were checked against electron-beam damage. A threshold's largest part is the energy to free an atom, which was checked by 24 elements' cohesive energies, without zero-point or spin–orbit terms. In r²SCAN those are a mean of 0.36 eV (6%) off, and the differences between elements 0.51 eV (25%), of which 94% have the right sign. The three thresholds meet the marks that were set beforehand, and those differences miss theirs, of 20%. Neither check has a surface of this sort, so it's unchecked.", "slab": "C₈H₃₂O₆₄Si₃₂, over 163 Å². The slab was cut from the bulk crystal, with two sheets of tetrahedra. Its lowest layers are held at the bulk's places, and their cut bonds are capped with H. Its top was annealed with the learned potential PET-MAD-S 1.6, and r²SCAN+rVV10 then chose among several forms. Its lattice is r²SCAN+rVV10's, from our DFT code. Its free atoms were relaxed in r²SCAN in VASP, to a largest force of 0.03 eV/Å.", "threshold_in_r²SCAN": {"eV": 30.8, "between_eV": [29.96, 31.68], "found": "as the middle of those two kicks, to within 2.8%", "the_Si_leaves_just_above_it_as": "SiO(CH₃)", "ratio_to_the_frozen_removal_energy": 1.93}, "doubts": ["Some of these results are doubtful; see the notes after them."], "the_kicked_atoms": {"about": "In r²SCAN, before the kick. Bonds are judged by distance, up to 1.25 times the covalent radii's sum, but none is counted between a compound's cations, and only one for an H on a non-metal. Bader's charges scatter by about 0.1 e between like atoms.", "kicked_mass_Da": 59.1, "depth_of_the_Si_under_the_highest_atom_Å": 3.33, "bonds_to_the_rest_Å": {"Si–O": [1.61, 1.62, 1.62]}, "bonds_within_the_group_Å": {"Si–O": [1.61], "O–C": [1.43], "C–H": [1.09, 1.09, 1.09]}, "Bader_charges_e": {"the_kicked_Si": 3.23, "the_whole_group": 2.44, "mean_of_the_atoms_that_hold_it": {"O": -1.62}}, "the_slab's_gap_on_these_k_points_eV": 6.32}, "frozen_removal_energy": {"about": "The energy to take the kicked atoms far away with every atom frozen, theirs and the slab's, as single points on the r²SCAN structure. The slab and the free atoms are each neutral, and each the lowest that a few starting spins led to. The other methods start from r²SCAN's electronic states, and only rVV10 has long-range dispersion. Nothing relaxes, so it's more than a desorption energy.", "eV": {"r²SCAN": 15.98, "r²SCAN+rVV10": 16.27, "PBEsol": 15.99, "RPBE": 14.38, "HSE06": 15.81}, "the_methods": "agree that it costs energy", "spread_eV": 1.89, "spread_%_of_r²SCAN's": 11.9, "moments_in_r²SCAN_μB": {"free SiO(CH₃)": 1, "the slab that is left": 3.0}}, "trials_in_r²SCAN": [{"kick_eV": 22.67, "outcome": "the Si turned back", "kicked_atoms_that_tore_off_the_Si": ["O(CH₃)"], "others_that_flew_clear_and_were_taken_out": ["OCH₃, with 4.04 eV along the normal"], "after_fs": 58, "steps_calculated": 59, "highest_rise_of_the_group's_centre_Å": 2.22, "gained_by_changes_of_spin_state_eV": 0.02, "drift_of_the_total_energy_%_of_the_kick": 1.3}, {"kick_eV": 28.34, "outcome": "the Si turned back", "kicked_atoms_that_tore_off_the_Si": ["O(CH₃)"], "others_that_flew_clear_and_were_taken_out": ["OCH₃, with 7.87 eV along the normal"], "after_fs": 62, "steps_calculated": 68, "highest_rise_of_the_group's_centre_Å": 2.91, "gained_by_changes_of_spin_state_eV": 0.02, "drift_of_the_total_energy_%_of_the_kick": 0.9}, {"kick_eV": 29.96, "outcome": "the Si turned back", "kicked_atoms_that_tore_off_the_Si": ["O(CH₃)"], "others_that_flew_clear_and_were_taken_out": ["OCH₃, with 7.62 eV along the normal"], "after_fs": 77, "steps_calculated": 80, "highest_rise_of_the_group's_centre_Å": 3.22, "gained_by_changes_of_spin_state_eV": 0.04, "drift_of_the_total_energy_%_of_the_kick": 0.6}, {"kick_eV": 31.68, "outcome": "SiO(CH₃) leaves", "after_fs": 81, "steps_calculated": 85, "highest_rise_of_the_group's_centre_Å": 5.18, "kinetic_energy_along_the_normal_eV": 7.54, "binding_that_remains_eV": 1.14, "spare_eV": 6.16, "gained_by_changes_of_spin_state_eV": 0.02, "drift_of_the_total_energy_%_of_the_kick": 1.1}, {"kick_eV": 35.42, "outcome": "SiO(CH₃) leaves", "after_fs": 62, "steps_calculated": 74, "highest_rise_of_the_group's_centre_Å": 4.86, "kinetic_energy_along_the_normal_eV": 14.01, "binding_that_remains_eV": 1.37, "spare_eV": 12.35, "gained_by_changes_of_spin_state_eV": 0.02, "drift_of_the_total_energy_%_of_the_kick": 1.1}], "the_slowest_flight_that_left": {"about": "In r²SCAN, after the kick of 31.68 eV. The rise, the kinetic energy and the pull are along the normal, for the centre of mass of the kicked atoms with any ligands that hung on them, less any that have broken away. Their moment is that within the PAW spheres, which hold only part of it. Rows are left out where a bonded atom had swung too far from the leading one to be counted.", "columns": ["fs", "rise_Å", "kinetic_energy_eV", "the_cell's_potential_energy_eV", "pull_back_eV_per_Å", "moment_μB"], "rows": [[5.3, 0.53, 28.62, 2.93, 9.91, 0.0], [10.56, 1.01, 23.09, 7.51, 12.26, 0.0], [16.57, 1.5, 17.59, 11.64, 8.9, 0.24], [77.88, 5.04, 7.57, 20.37, 0.27, 0.13]], "hardest_pull_eV_per_Å": 12.26, "at_a_rise_of_Å": 1.01, "as_SiO(CH₃)_comes_clear": {"angle_from_the_normal_deg": 16, "kinetic_energy_of_its_sideways_motion_eV": 0.65, "kinetic_energy_of_its_rotation_and_vibration_eV": 2.38, "kinetic_energy_of_the_slab_eV": 1.54, "largest_move_of_an_atom_of_the_slab_Å": 0.89}}, "tests_of_the_method": {"The frozen removal energy in r²SCAN on a shifted 2×2 mesh": {"eV": 15.97, "difference_eV": 0.0, "difference_%": 0.0}}, "structure": {"about": "In Å, with atoms counted from 0.", "cell": [[12.857, 0.0, 0.0], [-2.052, 12.692, 0.0], [0.0, 0.0, 24.1]], "symbols": ["O", "O", "O", "O", "Si", "Si", "Si", "Si", "O", "O", "O", "O", "Si", "Si", "Si", "Si", "O", "O", "O", "O", "O", "O", "O", "O", "Si", "Si", "Si", "Si", "O", "O", "O", "O", "Si", "Si", "Si", "Si", "O", "O", "O", "O", "O", "O", "O", "O", "O", "O", "O", "O", "O", "O", "O", "O", "Si", "Si", "Si", "Si", "O", "O", "O", "O", "Si", "Si", "Si", "Si", "O", "O", "O", "O", "O", "O", "O", "O", "Si", "Si", "Si", "Si", "O", "O", "O", "O", "Si", "Si", "Si", "Si", "O", "O", "O", "O", "H", "H", "H", "H", "H", "H", "H", "H", "O", "O", "O", "O", "C", "C", "C", "C", "H", "H", "H", "H", "H", "H", "H", "H", "H", "H", "H", "H", "O", "O", "O", "O", "C", "C", "C", "C", "H", "H", "H", "H", "H", "H", "H", "H", "H", "H", "H", "H"], "positions": [[7.535, 10.621, 3.332], [5.86, 1.102, 3.332], [11.262, 7.448, 3.332], [2.133, 4.275, 3.332], [8.264, 12.061, 3.355], [6.589, 2.542, 3.355], [-0.866, 8.888, 3.355], [2.862, 5.715, 3.355], [9.266, 0.518, 3.774], [5.539, 3.691, 3.774], [10.942, 10.037, 3.774], [1.812, 6.864, 3.774], [3.929, 9.813, 3.843], [2.254, 0.294, 3.843], [7.656, 6.64, 3.843], [11.383, 3.467, 3.843], [5.402, 9.162, 3.898], [1.675, 12.335, 3.898], [9.129, 5.989, 3.898], [0.0, 2.816, 3.898], [4.058, 11.358, 4.29], [2.383, 1.84, 4.29], [7.785, 8.186, 4.29], [11.512, 5.013, 4.29], [6.907, 9.536, 4.345], [5.232, 0.017, 4.345], [10.634, 6.363, 4.345], [1.505, 3.19, 4.345], [9.48, 12.096, 4.414], [7.806, 2.577, 4.414], [0.351, 8.923, 4.414], [4.078, 5.75, 4.414], [9.104, 1.718, 4.85], [5.376, 4.891, 4.85], [10.779, 11.237, 4.85], [1.649, 8.064, 4.85], [2.95, 9.02, 4.856], [-0.778, 12.193, 4.856], [6.677, 5.847, 4.856], [10.404, 2.674, 4.856], [6.92, 10.142, 5.845], [5.245, 0.624, 5.845], [10.648, 6.97, 5.845], [1.518, 3.796, 5.845], [8.926, 1.131, 6.342], [5.196, 4.304, 6.341], [10.599, 10.65, 6.342], [1.471, 7.477, 6.342], [5.57, 8.508, 7.377], [1.842, 11.681, 7.375], [9.297, 5.335, 7.374], [0.168, 2.163, 7.377], [6.359, 9.916, 7.343], [4.684, 0.397, 7.343], [10.087, 6.743, 7.343], [0.957, 3.57, 7.343], [5.356, 11.11, 7.747], [3.68, 1.59, 7.746], [9.083, 7.937, 7.746], [-0.046, 4.764, 7.747], [9.512, 1.3, 7.843], [5.784, 4.471, 7.841], [-1.67, 10.818, 7.842], [2.057, 7.645, 7.842], [10.972, 0.628, 7.974], [7.244, 3.799, 7.967], [-0.21, 10.146, 7.97], [3.518, 6.973, 7.973], [2.203, 9.205, 8.237], [-1.525, 12.377, 8.237], [5.929, 6.031, 8.236], [9.657, 2.859, 8.237], [5.034, 7.367, 8.381], [1.306, 10.541, 8.38], [8.76, 4.195, 8.378], [12.489, 1.022, 8.382], [7.57, 9.943, 8.413], [5.894, 0.424, 8.413], [11.296, 6.769, 8.413], [2.168, 3.597, 8.413], [5.153, 12.285, 8.846], [3.479, 2.765, 8.846], [8.881, 9.111, 8.846], [-0.249, 5.938, 8.846], [8.503, 0.563, 8.861], [4.777, 3.734, 8.861], [10.179, 10.08, 8.861], [1.049, 6.909, 8.861], [8.755, 12.333, 2.0], [7.08, 2.814, 2.0], [-0.375, 9.16, 2.0], [3.353, 5.987, 2.0], [3.405, 9.703, 2.474], [1.73, 0.184, 2.474], [7.132, 6.53, 2.474], [10.859, 3.357, 2.474], [5.142, 7.938, 9.894], [1.412, 11.113, 9.892], [8.864, 4.768, 9.89], [-0.259, 1.592, 9.894], [5.432, 7.144, 11.044], [1.698, 10.319, 11.044], [9.142, 3.973, 11.043], [0.03, 0.797, 11.045], [2.656, 9.806, 10.927], [0.992, 0.291, 10.928], [6.393, 6.634, 10.926], [10.102, 3.462, 10.933], [5.487, 7.815, 11.903], [1.754, 10.991, 11.902], [9.19, 4.645, 11.902], [0.08, 1.468, 11.905], [12.1, 0.054, 11.215], [8.35, 3.234, 11.211], [0.906, 9.582, 11.218], [4.644, 6.403, 11.218], [4.897, 11.734, 10.342], [3.222, 2.214, 10.342], [8.625, 8.56, 10.342], [-0.504, 5.387, 10.342], [5.879, 11.084, 11.156], [4.204, 1.565, 11.156], [9.607, 7.911, 11.156], [0.479, 4.739, 11.156], [6.066, 10.07, 10.795], [4.392, 0.551, 10.795], [9.795, 6.898, 10.796], [0.668, 3.726, 10.795], [6.82, 11.644, 11.159], [5.145, 2.126, 11.16], [10.548, 8.472, 11.16], [1.42, 5.301, 11.159], [5.484, 11.043, 12.173], [3.809, 1.524, 12.173], [9.212, 7.871, 12.174], [0.085, 4.699, 12.173]], "held_atoms": [0, 1, 2, 3, 4, 5, 6, 7, 8, 9, 10, 11, 12, 13, 14, 15, 16, 17, 18, 19, 20, 21, 22, 23, 24, 25, 26, 27, 28, 29, 30, 31, 88, 89, 90, 91, 92, 93, 94, 95], "kicked_atoms": [80, 116, 120, 124, 128, 132], "direction_of_the_kick": [0, 0, 1], "moves_of_over_0.2_Å_by_the_end_of_the_trial_at_31.68_eV": {"Si 32": [-0.08, -0.11, 0.23], "O 41": [0.26, -0.22, 0.1], "O 44": [-0.17, -0.12, 0.31], "O 49": [0.14, -0.15, -0.01], "O 50": [0.11, -0.17, 0.06], "O 51": [-0.21, -0.03, 0.02], "Si 53": [0.21, -0.16, 0.08], "O 56": [-0.03, -0.17, 0.44], "O 57": [0.3, -0.01, 0.12], "Si 60": [-0.22, -0.22, 0.45], "O 64": [-0.17, -0.16, 0.3], "O 71": [-0.32, -0.2, 0.39], "O 76": [0.17, 0.03, -0.1], "O 77": [-0.27, -0.04, 0.39], "O 79": [0.05, -0.2, -0.14], "Si 80": [0.59, 0.43, 5.1], "O 84": [0.14, -0.12, 0.88], "H 104": [-0.14, -0.18, 0.03], "O 116": [1.0, 0.68, 4.92], "C 120": [-0.64, 1.21, 5.59], "H 124": [-0.73, 1.15, 6.08], "H 125": [-0.21, 0.03, 0.23], "H 128": [-0.89, 1.25, 6.16], "H 132": [-1.27, 1.63, 4.55], "H 133": [-0.09, 0.2, 0.14]}}, "notes_on_the_results": {"doubts": ["A kick of 22.67 eV already tears O(CH₃) off the Si, which stays. So the kick that the Si needs doesn't show how strongly it's held."]}, "run_times": ["r²SCAN relaxation in VASP (136 atoms): 766 s on 32 vCPUs (AMD EPYC).", "single point in VASP (r²SCAN), 6 runs (130 to 136 atoms): 111 to 1,382 s each on 32 vCPUs (AMD EPYC).", "single points of a free atom or molecule in VASP, in several spin states (r²SCAN), 3 runs (6 atoms): 54 to 123 s each on 16 vCPUs (AMD EPYC).", "a leg of a r²SCAN trajectory in VASP, 15 runs (136 atoms): 354 to 5,054 s each on 32 vCPUs (AMD EPYC, Intel Xeon).", "single points in VASP (r²SCAN, r²SCAN+rVV10, PBEsol, RPBE), 2 runs (130 to 136 atoms): 167 to 693 s each on 32 vCPUs (AMD EPYC).", "single points of a free atom or molecule in VASP, in several spin states (r²SCAN, r²SCAN+rVV10, PBEsol, RPBE) (6 atoms): 87 s on 16 vCPUs (AMD EPYC).", "r²SCAN single point in VASP, with Bader's charges by critic2 (136 atoms): 131 s on 32 vCPUs (AMD EPYC).", "single points in VASP (r²SCAN, HSE06), 2 runs (130 to 136 atoms): 423 to 905 s each on 32 vCPUs (AMD EPYC).", "single points of a free atom or molecule in VASP, in several spin states (r²SCAN, HSE06) (6 atoms): 113 s on 16 vCPUs (AMD EPYC)."]}